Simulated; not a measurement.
{"formula": "Sr2MgNpO6", "space_group": "P2_1/c", "property": "magnetic ground state among collinear orders", "method": {"name": "r²SCAN+U (U = 1 eV on Np)", "program": "dft", "known_error": "Our tests don't give its error for the magnetic order of a compound of Np or Pu, and it can choose the wrong order, or give one to a crystal that really has none."}, "notes": ["The moments are spins alone, and a site's is that within a sphere whose radius is about 0.4 of its atom's shortest bond.", "A label such as O1 counts that element's sites, in the structure's order.", "The values with spin–orbit coupling rest on a further run, with no atom moved and the spins started along c. All the others leave it out. A small change in an actinide's spin doesn't show that the coupling matters little.", "The moments on neptunium are the spins alone, without the orbital moment, which opposes the spin and is usually as large or larger. The real moments on neptunium, and their order, may be quite different, or they may vanish.", "With spin–orbit coupling a gap in r²SCAN+U is usually too narrow, so it needn't be nearer the real one than the gap without."], "caution": "Some of these results are doubtful; see the notes after them.", "structure": {"cell": {"a": 5.771, "b": 5.79, "c": 9.976, "beta": 125.24}, "sites": [["Sr", "4e", 0.2426, 0.0305, 0.7489], ["Mg", "2a", 0, 0, 0], ["Np", "2d", 0.5, 0, 0.5], ["O", "4e", 0.1823, 0.2133, 0.4639], ["O", "4e", 0.2488, 0.7184, 0.4618], ["O", "4e", 0.3234, 0.016, 0.2524]], "relaxed_in": "r²SCAN+U (U = 1 eV on Np)", "starting_structure": "a calculated one from the Alexandria database"}, "values": {"magnetic_order": "antiferromagnetic", "kind_of_order_is_decided_in_this_method": false, "net_moment_μB_per_formula_unit": 0.0, "site_moments_μB": {"Np": [1.04, -1.04], "O1": [0.05, -0.05], "O2": [0.05, -0.05], "O3": [0.04, -0.04]}, "with_spin_orbit": {"sizes_of_spin_moments_μB": {"Np": 0.96}}, "without_it_on_the_same_k_points": {"sizes_of_spin_moments_μB": {"Np": 1.04}}, "list_of_orders": [{"order": "spins opposed in 3/5 of the Np–Np pairs at 5.77 Å and all at 5.79 Å", "energy_meV_per_magnetic_atom": -0.4}, {"order": "spins opposed in 2/5 of the Np–Np pairs at 5.77 Å and all at 5.79 Å", "energy_meV_per_magnetic_atom": -0.3}, {"order": "the ground state's order (spins opposed in 4/5 of the Np–Np pairs at 5.77 Å and none at 5.79 Å)", "energy_meV_per_magnetic_atom": -0.3}, {"order": "spins opposed in 3/5 of the Np–Np pairs at 5.77 Å and none at 5.79 Å", "energy_meV_per_magnetic_atom": -0.3}, {"order": "parallel spins", "energy_meV_per_magnetic_atom": 0}]}, "ground_state": {"method": "r²SCAN+U", "program": "dft", "energy_above_hull_meV_per_atom": 0}, "notes_on_the_results": {"notes": ["By their coarse meshes of k-points, the list's energies can be several meV off.", "The lowest orders that were compared lie within 1 meV per magnetic atom of each other, so in this method the crystal would order only below about 10 K, if at all, unless other pairs of spins couple more strongly.", "The magnetic order is undecided, since the lowest states are too close to rank with confidence. One of them has a net moment of 1.0 μB per formula unit, and the values are for another. Spins are opposed in 4/5 of the Np–Np pairs at 5.77 Å and in none at 5.79 Å. The spins form alternating (001) layers, 4.1 Å apart.", "This is the lowest state found from nine collinear starts. The list's distances and energies, per Np, are from rougher runs with fewer k-points, on the structure relaxed from parallel spins. With the full k-points, and relaxed only where that promised a gain, this state lies 0.3 meV per Np below parallel spins. Relaxing this order promised next to no gain, so its structure is the one to which the parallel start relaxed. The order that is lowest in the list has no final run to set against this one, so the pattern of the opposed spins is in doubt. The gap depends on the order: in r²SCAN+U and on the same k-points, another state, with a net moment of 1.0 μB per formula unit, has a gap that is 0.05 eV narrower. The list leaves out further states, from −0.2 up.", "The electrons with a U may settle in several states, and this is the lowest that a search found in this cell."]}}